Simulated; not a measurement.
{"material": "amorphous SiO₂/largely crystalline HfO₂ with an oxide layer of 75% Sr and 25% V", "family": "dipole layers between amorphous silica and largely crystalline hafnia", "design": {"dopant": "V", "codopant": "Sr", "share": 75}, "added_cations_1e14_per_cm2": {"Sr": 5.44, "V": 1.81}, "method": "Learned potentials made this structure. NEP89 quenched the two films, and PET-MAD relaxed them, and then, with every mass set to 25 u, melted the middle of the stack at 5000 K, held it at 3200 K for 4.5 ps, cooled it to 1400 K in 9 ps and then to 100 K, and relaxed it. r²SCAN at 500 eV (PAW, Γ point, dipole correction) then relaxed it for up to 12 steps, towards 0.12 eV/Å. Atoms tagged 0 stayed where the potentials put them, and those tagged 2 moved as one body. The undoped stacks' and crystalline oxides' values were calculated beforehand in the DFT code, with the same PAW files. A threshold shift is the vacuum step of a blank, which is the same stack with a layer of HfO₂, less this stack's.", "check_against_measurements": "This method missed its check: for six elements, differences between mean shifts were 0.32 V off, where 0.25 was allowed and predicting no change gives 0.44. That supports a large change's direction, and not its size. The other quantities are unchecked. Measured with Sr alone, in other stacks: the most negative of five caps of unknown dose (Kirsch et al., Applied Physics Letters, 2008), whose shifts were 0.25 to 0.6 V in size (Sivasubramani et al., VLSI Symposium 2007). No measured shift was compared for V.", "limits": "There is no silicon channel, gate metal or fixed charge, and the layer was put at the interface by hand. The potentials have no explicit long-range electrostatics. PET-MAD's energies favour large dipoles more than r²SCAN's do, so it probably exaggerates differences between layers. The slab's free faces can set its gap. The melt's height is fixed by an assumed volume for each oxide, which the added thickness mostly repeats.", "note": "This is one small glass. Its step scatters from glass to glass by 0.6 to 1.2 V, depending on the layer, so only the mean of many is a prediction. A state's shares are as the DFT code divides it among the atoms, and another division would give other shares.", "zero_of_the_shifts": "The blank only adds HfO₂ to HfO₂, which should shift nothing, yet its vacuum step lies 0.26 ± 0.05 V from that of the stack with no layer, for an unknown cause. So the zero of these shifts is unsure by about that much, and those from the blank were mostly more negative than the measured ones.", "threshold_shift_of_all_cells_V": {"mean": -0.966, "standard_error": 0.083, "cells": 128, "mean_from_the_stack_with_no_layer": -0.702}, "r2SCAN": {"vacuum_step_hafnia_less_silica_eV": 0.115, "slab_gap_eV": 3.009, "highest_filled_state_shares": {"O": 0.94, "Si": 0.0, "Hf": 0.04, "Sr": 0.02, "V": 0.0}, "lowest_empty_state_shares": {"O": 0.27, "Si": 0.0, "Hf": 0.03, "Sr": 0.01, "V": 0.69}, "threshold_shift_V": -1.405, "largest_force_left_eV_per_angstrom": 0.937, "dopants": {"Sr": {"effective_coordination_number": 4.53, "oxygen_bond_angstrom": 2.457, "share_of_its_oxygens_on_Si": 0.47, "share_of_its_oxygens_on_Hf": 0.37}, "V": {"effective_coordination_number": 3.93, "oxygen_bond_angstrom": 1.702, "share_of_its_oxygens_on_Si": 0.12, "share_of_its_oxygens_on_Hf": 0.5}}, "Si_O_Si_bridges": 45, "oxygens_on_one_Si": 6, "O_O_bonds": 0}, "structure_from_the_learned_potentials": {"cell_angstrom": [10.5, 10.5, 29.0], "elements": "O O O Si O Si Si Si Si O O O Si O O Si O O Si O Si O O Si O Si O Si O Si O O O O O Si O O Si O Si O O O O O O Si O O O O O O O Si O Si Si Si Si O Si O O O O O Si O O O O Hf O Hf Hf O O O O O O O O O Hf Hf O O O Hf O Hf O O O O Hf O Hf O O O Hf O Hf Hf O O O O Hf Hf Hf O Hf Hf O Hf O O O Hf Hf Hf O O O Hf O Hf O O O O O O O O Hf O O O O Sr Sr V O O V O O Sr Sr O O Sr O Sr O O O", "tags": "1010011110010111110000110000100011111101010100100001000111101011010101002212212212222111212111222221221121112122122111121111221212211121211112221111111111111111111", "positions_angstrom": [[2.374, 5.287, 10.371], [8.64, 5.703, 7.377], [2.024, 9.762, 8.963], [5.654, 4.928, 6.567], [6.681, 10.021, 8.676], [6.213, 1.028, 9.008], [0.175, 8.018, 13.117], [2.047, 6.618, 11.343], [1.439, 4.754, 9.065], [6.353, 4.644, 8.013], [8.553, 8.902, 7.258], [1.555, 2.983, 12.196], [1.719, 0.686, 8.358], [7.459, 8.609, 11.752], [7.957, 6.11, 11.72], [8.61, 9.662, 11.45], [5.175, 0.98, 10.29], [9.771, 2.007, 11.141], [2.967, 1.622, 5.789], [2.766, 3.223, 5.478], [8.082, 9.222, 8.756], [2.188, 3.916, 7.846], [7.765, 7.703, 9.392], [0.264, 3.3, 11.345], [8.873, 7.211, 5.23], [7.969, 4.474, 8.224], [9.904, 9.843, 5.218], [2.728, 4.519, 6.431], [9.983, 9.026, 11.968], [0.227, 0.651, 5.759], [0.451, 7.987, 6.599], [4.494, 1.259, 5.295], [9.831, 4.434, 12.033], [9.024, 9.922, 9.862], [8.356, 4.572, 9.751], [2.685, 8.359, 9.16], [1.67, 1.595, 9.643], [5.712, 6.89, 10.966], [8.563, 2.838, 5.836], [4.918, 9.29, 12.094], [8.208, 5.837, 5.806], [7.483, 1.829, 9.657], [2.876, 1.287, 7.383], [3.332, 0.907, 12.044], [8.455, 3.114, 7.45], [5.592, 3.574, 5.702], [0.852, 6.661, 12.411], [9.53, 8.482, 6.045], [0.432, 0.506, 7.374], [6.58, 5.996, 5.759], [1.726, 0.815, 5.096], [1.671, 7.772, 10.279], [4.114, 5.325, 6.693], [0.811, 6.047, 8.385], [7.326, 1.817, 5.42], [7.257, 7.28, 10.875], [3.071, 1.236, 16.169], [4.851, 0.44, 12.021], [4.563, 7.964, 11.284], [1.43, 6.865, 7.133], [8.133, 1.926, 11.153], [1.761, 5.754, 5.982], [8.38, 4.623, 11.374], [0.408, 3.823, 9.796], [8.563, 4.352, 5.15], [3.443, 7.047, 12.054], [5.712, 1.647, 7.534], [4.136, 8.441, 9.793], [5.797, 2.002, 5.963], [8.009, 0.55, 11.996], [2.737, 7.598, 7.764], [9.898, 2.016, 5.455], [8.257, 3.017, 22.09], [9.731, 10.016, 23.475], [4.205, 10.022, 18.118], [9.733, 3.016, 23.475], [1.894, 8.266, 22.372], [9.24, 6.873, 18.993], [0.527, 4.764, 23.842], [3.007, 6.516, 22.087], [9.747, 4.525, 19.553], [5.728, 6.518, 21.893], [8.586, 1.268, 23.903], [3.335, 4.766, 23.901], [8.255, 6.52, 22.091], [1.832, 3.06, 18.189], [5.561, 3.044, 19.72], [2.928, 8.287, 18.299], [0.526, 8.267, 23.845], [4.216, 6.617, 18.05], [5.727, 10.017, 21.894], [5.439, 10.031, 19.746], [4.415, 4.773, 19.814], [0.486, 6.316, 19.776], [0.48, 3.016, 21.887], [5.775, 1.266, 23.85], [3.009, 3.017, 22.086], [8.586, 8.269, 23.904], [4.481, 3.015, 23.477], [4.42, 2.986, 18.007], [7.144, 1.268, 22.379], [3.334, 1.267, 23.9], [2.91, 8.363, 16.364], [6.83, 10.096, 18.168], [7.146, 4.767, 22.377], [9.351, 9.78, 18.637], [5.44, 6.552, 19.738], [0.448, 10.175, 19.795], [0.478, 10.015, 21.888], [6.925, 4.894, 20.242], [0.478, 6.517, 21.888], [8.587, 4.769, 23.902], [7.962, 8.3, 18.382], [7.142, 8.268, 22.38], [1.896, 4.765, 22.372], [4.429, 1.318, 19.902], [3.089, 4.751, 18.12], [3.127, 1.336, 18.191], [9.661, 1.335, 20.108], [4.478, 10.016, 23.478], [1.347, 8.27, 20.14], [7.247, 3.05, 18.527], [1.676, 4.682, 20.269], [8.094, 4.964, 18.515], [1.895, 1.267, 22.371], [9.731, 6.517, 23.474], [6.796, 6.515, 18.163], [5.775, 4.766, 23.847], [1.743, 1.27, 20.195], [4.478, 6.515, 23.477], [5.73, 3.016, 21.893], [8.188, 1.143, 18.665], [1.7, 6.422, 18.246], [7.944, 1.543, 16.392], [3.333, 8.266, 23.899], [6.886, 8.293, 20.191], [0.526, 1.267, 23.842], [6.914, 1.176, 20.256], [3.174, 4.801, 16.16], [9.908, 2.223, 17.88], [0.485, 2.935, 19.716], [3.006, 10.017, 22.087], [8.255, 10.018, 22.09], [5.774, 8.266, 23.852], [9.446, 7.544, 14.014], [3.455, 2.8, 10.629], [1.336, 10.012, 15.793], [9.233, 2.68, 16.353], [7.021, 9.257, 14.623], [10.384, 2.35, 15.172], [7.853, 7.849, 14.875], [8.431, 8.001, 16.485], [8.764, 4.324, 16.619], [4.428, 6.737, 15.594], [1.229, 0.216, 11.592], [5.646, 1.157, 13.167], [1.293, 9.007, 13.641], [2.179, 3.082, 14.887], [7.525, 3.295, 11.812], [5.722, 0.59, 15.551], [4.303, 8.281, 19.977], [6.755, 6.616, 14.77], [1.645, 10.122, 18.194]]}, "structure_after_r2SCAN": {"cell_angstrom": [10.5, 10.5, 29.0], "elements": "O O O Si O Si Si Si Si O O O Si O O Si O O Si O Si O O Si O Si O Si O Si O O O O O Si O O Si O Si O O O O O O Si O O O O O O O Si O Si Si Si Si O Si O O O O O Si O O O O Hf O Hf Hf O O O O O O O O O Hf Hf O O O Hf O Hf O O O O Hf O Hf O O O Hf O Hf Hf O O O O Hf Hf Hf O Hf Hf O Hf O O O Hf Hf Hf O O O Hf O Hf O O O O O O O O Hf O O O O Sr Sr V O O V O O Sr Sr O O Sr O Sr O O O", "tags": "1010011110010111110000110000100011111101010100100001000111101011010101002212212212222111212111222221221121112122122111121111221212211121211112221111111111111111111", "positions_angstrom": [[2.422, 5.271, 10.302], [8.64, 5.703, 7.377], [2.184, 9.767, 8.764], [5.654, 4.928, 6.567], [6.681, 10.021, 8.676], [6.227, 1.028, 9.025], [0.337, 8.051, 12.964], [2.122, 6.619, 11.235], [1.449, 4.761, 9.039], [6.353, 4.644, 8.013], [8.553, 8.902, 7.258], [1.604, 3.056, 12.064], [1.719, 0.686, 8.358], [7.677, 8.632, 11.778], [7.981, 6.11, 11.732], [8.786, 9.718, 11.402], [5.261, 0.973, 10.388], [9.795, 2.046, 11.135], [2.967, 1.622, 5.789], [2.766, 3.223, 5.478], [8.082, 9.222, 8.756], [2.188, 3.916, 7.846], [7.785, 7.716, 9.406], [0.288, 3.344, 11.267], [8.873, 7.211, 5.23], [7.969, 4.474, 8.224], [9.904, 9.843, 5.218], [2.728, 4.519, 6.431], [10.224, 9.228, 11.926], [0.227, 0.651, 5.759], [0.451, 7.987, 6.599], [4.494, 1.259, 5.295], [9.86, 4.458, 11.986], [9.062, 9.945, 9.8], [8.33, 4.571, 9.755], [2.764, 8.4, 9.123], [1.617, 1.498, 9.698], [5.797, 6.966, 11.048], [8.563, 2.838, 5.836], [4.923, 9.318, 12.084], [8.208, 5.837, 5.806], [7.503, 1.84, 9.642], [2.876, 1.287, 7.383], [3.499, 1.083, 12.249], [8.455, 3.114, 7.45], [5.592, 3.574, 5.702], [0.904, 6.672, 12.263], [9.53, 8.482, 6.045], [0.432, 0.506, 7.374], [6.58, 5.996, 5.759], [1.726, 0.815, 5.096], [1.744, 7.794, 10.207], [4.114, 5.325, 6.693], [0.811, 6.047, 8.385], [7.326, 1.817, 5.42], [7.343, 7.325, 10.917], [4.255, -0.01, 16.226], [4.962, 0.459, 12.12], [4.598, 7.998, 11.26], [1.43, 6.865, 7.133], [8.171, 1.946, 11.132], [1.761, 5.754, 5.982], [8.392, 4.626, 11.382], [0.385, 3.833, 9.717], [8.563, 4.352, 5.15], [3.493, 7.042, 11.98], [5.712, 1.647, 7.534], [4.226, 8.442, 9.75], [5.797, 2.002, 5.963], [8.091, 0.564, 11.976], [2.737, 7.598, 7.764], [9.898, 2.016, 5.455], [9.541, 1.779, 22.041], [11.015, 8.778, 23.426], [5.417, 8.758, 18.124], [11.017, 1.778, 23.426], [3.178, 7.028, 22.322], [10.559, 5.622, 18.736], [1.811, 3.526, 23.793], [4.291, 5.278, 22.038], [11.008, 3.293, 19.498], [7.012, 5.28, 21.844], [9.87, 0.029, 23.854], [4.619, 3.528, 23.852], [9.539, 5.281, 22.042], [3.136, 1.848, 18.192], [6.871, 1.777, 19.662], [4.125, 7.061, 18.324], [1.81, 7.028, 23.796], [5.458, 5.449, 18.007], [7.011, 8.778, 21.845], [6.705, 8.788, 19.721], [5.716, 3.519, 19.712], [1.725, 5.067, 19.724], [1.764, 1.777, 21.838], [7.059, 0.027, 23.801], [4.293, 1.778, 22.037], [9.87, 7.03, 23.854], [5.765, 1.777, 23.428], [5.757, 1.627, 17.936], [8.428, 0.029, 22.33], [4.618, 0.029, 23.851], [3.839, 7.091, 16.405], [8.081, 8.906, 18.156], [8.43, 3.529, 22.328], [10.616, 8.531, 18.557], [6.708, 5.326, 19.691], [1.67, 8.952, 19.76], [1.762, 8.777, 21.839], [8.217, 3.628, 20.186], [1.762, 5.278, 21.839], [9.871, 3.53, 23.853], [9.213, 7.066, 18.323], [8.426, 7.029, 22.331], [3.18, 3.526, 22.322], [5.693, 0.071, 19.922], [4.367, 3.534, 18.094], [4.353, 0.084, 18.271], [10.92, 0.124, 20.008], [5.762, 8.777, 23.429], [2.606, 7.026, 20.046], [8.534, 1.8, 18.433], [2.935, 3.453, 20.238], [9.361, 3.725, 18.448], [3.179, 0.028, 22.322], [11.015, 5.278, 23.425], [8.063, 5.264, 18.136], [7.06, 3.527, 23.798], [2.999, 0.044, 20.155], [5.763, 5.276, 23.428], [7.014, 1.777, 21.844], [9.449, -0.085, 18.576], [2.963, 5.108, 18.224], [9.212, 0.376, 16.219], [4.617, 7.028, 23.85], [8.174, 7.054, 20.127], [1.81, 0.029, 23.793], [8.201, -0.031, 20.199], [4.502, 3.566, 16.154], [11.222, 0.97, 17.721], [1.758, 1.725, 19.685], [4.29, 8.778, 22.038], [9.539, 8.779, 22.042], [7.058, 7.028, 23.803], [9.56, 7.543, 13.75], [3.409, 2.717, 10.504], [2.484, 8.864, 15.844], [10.532, 1.472, 16.224], [7.027, 8.051, 14.908], [11.641, 1.194, 14.95], [8.312, 6.982, 14.885], [9.17, 7.052, 16.356], [10.054, 3.094, 16.549], [5.417, 5.639, 15.535], [1.204, 0.668, 12.537], [5.79, 0.953, 13.375], [1.468, 8.892, 13.675], [3.681, 1.818, 14.851], [7.54, 3.292, 11.819], [6.68, -0.179, 15.67], [5.574, 7.037, 19.989], [7.663, 5.503, 14.655], [2.879, 8.937, 18.205]]}, "run_times": ["melt and quench of 2 cells with the learned potential PET-MAD, 64 runs (163 atoms): 2,560 to 5,248 s each on 4 vCPUs (AMD EPYC, Intel Xeon).", "r²SCAN relaxation, 128 runs (163 atoms): 107 to 1,574 s each on 16 vCPUs (AMD EPYC, Intel Xeon).", "HSE06 single point, 4 runs (163 atoms): 439 to 1,027 s each on 16 vCPUs (AMD EPYC, Intel Xeon)."]}